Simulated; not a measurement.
{"formula": "Cu3GeO4", "space_group": "Pmn2_1", "property": "relaxed structure and formation energy", "method": {"name": "r²SCAN", "program": "dft", "known_error": "On oxides and halides in our tests, it missed measured formation enthalpies by 0.07 eV per atom and volumes by 1% on average. Its competing phases and elements may have used any of our builds. Put on one zero, their energies agreed within 0.13 meV per atom in nine of ten, but about one magnetic run in fifty ended in another state."}, "notes": ["A learned potential took the relaxation's first steps, and DFT finished it. No distortion of lower symmetry was looked for, except any that an order of spins or orbitals brings, so the crystal may be unstable against one.", "The hull is built from a list of measured and predicted phases of these elements, in the same method. Most of those were relaxed by a learned potential and then loosely by DFT, which in a few left the potential's cell as it was.", "In our tests the cohesive energies of 22 transition metals missed by 0.4 eV per atom on average, and a compound carries its elements' errors in proportion.", "The states at the Fermi level are averaged over about 0.1 eV.", "A label such as Cu1 counts that element's sites, in the structure's order.", "The formation energy is relative to fcc Cu, diamond Ge and O₂ molecules.", "Our list of phases has no other structure of this formula, so none was compared.", "r²SCAN binds monovalent Cu in oxides too weakly against divalent Cu and the metal, by about 0.1 eV for each Cu atom in our test against measurement. So it makes Cu₂O unstable against CuO and Cu, though the real one is stable.", "Without a U, r²SCAN can turn an insulating oxide or halide with moments into a metal.", "r²SCAN can give a metal moments that are too large, or that the real one lacks, and can choose the wrong order."], "caution": "Some of these results are doubtful; see the notes after them.", "values": {"formation_energy_eV_per_atom": -0.95, "energy_above_hull_meV_per_atom": 117, "cohesive_energy_eV_per_atom": 4.32, "band_gap_eV": 0.0, "states_at_fermi_level_per_eV_per_atom": 0.44, "unenhanced_sommerfeld_coefficient_mJ_per_K2_per_mol_of_atoms": 1.03, "density_g_per_cm3": 5.9, "volume_Å3_per_atom": 11.52, "magnetic_order": "ferromagnetic", "kind_of_order_is_decided_in_this_method": false, "net_moment_μB_per_formula_unit": 1.0, "dimensions_of_bonding": 3, "is_polar": true, "nearest_neighbours_Å": {"Ge–O": 1.75, "Cu–O": 1.9}, "neighbours": {"Cu1": "4 O (2 at 1.90, 1 at 2.08 and 1 at 2.32 Å) and 2 Cu at 2.59 Å [CuO₄, with angles of 96, 99, 102 and 150°]", "Cu2": "4 O at 1.95 to 2.32 Å and 2 Cu at 2.59 and 2.77 Å [CuO₄, with angles of 93 to 138°]", "Ge": "4 O (1 at 1.75, 2 at 1.76 and 1 at 1.80 Å) [GeO₄ tetrahedron, angles 102 to 113°]", "O1": "1 Ge at 1.75 Å and 3 Cu (2 at 2.11 and 1 at 2.32 Å)", "O2": "1 Ge at 1.80 Å and 3 Cu (2 at 1.98 and 1 at 2.08 Å)", "O3": "1 Ge at 1.76 Å and 3 Cu (1 at 1.90, 1 at 1.95 and 1 at 2.32 Å)"}, "shortest_distances_of_other_pairs_Å": {"Cu–Ge": 3.04}, "lowest_mixture_of_other_formulas": [{"formula": "CuO", "space_group": "C2/c", "share_of_atoms": 0.5, "formation_energy_eV_per_atom": -0.771, "structure_is_from": "the Materials Project"}, {"formula": "GeO2", "space_group": "P4_2/mnm", "share_of_atoms": 0.375, "formation_energy_eV_per_atom": -1.818, "structure_is_from": "the Materials Project"}, {"formula": "Cu", "share_of_atoms": 0.125}], "energy_above_that_mixture_meV_per_atom": 117}, "structure": {"cell": {"a": 6.423, "b": 5.471, "c": 5.244}, "sites": [["Cu", "2a", 0, 0.2342, 0], ["Cu", "4b", 0.2159, 0.6329, 0.0065], ["Ge", "2a", 0, 0.8781, 0.4553], ["O", "2a", 0, 0.1817, 0.5607], ["O", "2a", 0, 0.8695, 0.113], ["O", "4b", 0.2136, 0.709, 0.5709]], "relaxed_in": "r²SCAN", "before_relaxation": {"source": "a calculated one from the Alexandria database", "space_group": "Pmn2_1", "cell": {"a": 6.481, "b": 5.531, "c": 5.351}, "sites": [["Cu", "2a", 0, 0.2328, 0], ["Cu", "4b", 0.2185, 0.6324, 0.0123], ["Ge", "2a", 0, 0.8771, 0.4563], ["O", "2a", 0, 0.1811, 0.5618], ["O", "2a", 0, 0.8652, 0.1155], ["O", "4b", 0.2142, 0.7091, 0.5746]]}}, "notes_on_the_results": {"notes": ["Another state ties with parallel spins, which are shown by convention.", "Through its 4 O, each Cu shares corners with 8 Cu (Cu–O–Cu 84 to 123°) and 4 Ge. Through its 4 O, Ge shares corners with 12 Cu.", "The magnetic order is undecided, since the lowest states are too close to rank with confidence."]}, "run_times": {"relaxation_and_ground_state": ["The learned potential PET-MAD, first guess at the structure, which DFT may not use (16 atoms): 13 s on 4 vCPUs (AMD EPYC).", "r²SCAN single point, 14 runs: from 13 s (16 atoms, 150 k-points, light settings) to 5.4 min (32 atoms, 252 k-points, spin-polarised) on 4 vCPUs, summing to 19 min.", "r²SCAN single point, 14 runs (spin-polarised): from 17 s (32 atoms, 80 k-points, light settings) to 1.7 min (32 atoms, 252 k-points) on 16 vCPUs (AMD EPYC), summing to 7.3 min.", "r²SCAN relaxation (16 atoms, 200 k-points, spin-polarised, 6 steps): 96 s on 4 vCPUs (Intel Xeon 6975P-C).", "r²SCAN relaxation, 2 runs (32 atoms, spin-polarised): 7 s (252 k-points, 5 steps) and 10 s (120 k-points, 11 steps) on one H100 GPU.", "r²SCAN single point (16 atoms, 150 k-points, spin-polarised, light settings): 89 s on 16 vCPUs (AMD EPYC).", "r²SCAN single point with band energies, 2 runs (16 atoms, 504 k-points, spin-polarised): 2.0 min (bands at 15 k-points) and 3.7 min (bands at 220 k-points) on 4 vCPUs (Intel Xeon 6975P-C).", "r²SCAN single point with band energies (16 atoms, 504 k-points, bands at 7 k-points, spin-polarised): 56 s on 16 vCPUs (AMD EPYC).", "Together these used 4.4 vCPU-hours and 17 s of an H100."]}}